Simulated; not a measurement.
{"formula": "Zr2Pt9Bi", "space_group": "P4/mmm", "property": "optical response and colour of a metal", "method": {"name": "r²SCAN", "program": "dft", "known_error": "In our tests on 21 metals, its reflectance near 633 nm missed the measured one by 4 percentage points in the median, but by 19 to 28 in copper, TiN and AuAl₂, and in an earlier test by 38 in VN."}, "notes": ["The spectrum is that of independent particles, without local fields or spin–orbit coupling. The free electrons' damping isn't calculated, but taken as 0.1 eV. The transitions between bands are smeared by 0.1 eV, and their lifetimes, which would smooth peaks and dips, are left out.", "A reflectance is a flat surface's at normal incidence, and the colour is that of its mirror reflection in daylight. They and ε are means over polarisations. The film is free-standing and has that mean ε, and the sunlight is AM1.5G. The sphere is far smaller than the wavelength, and a value for a range is a mean over photon energy. The dip is the lowest clear local minimum from 390 to 750 nm, and its place is only rough.", "The lowest plasmon is taken as the first energy at which ε₁ rises through zero with an ε₂ under 2, or under 5 if that zero is sharp. The strongest peak of energy loss can lie far higher. Over 8 eV ε₁ often grazes zero, so the plasmon can be many eV wide, and another zero could have counted. Its energy hasn't been tested against measurement."], "structure": {"cell": {"a": 4.052, "c": 12.256}, "sites": [["Zr", "2g", 0, 0, 0.3369], ["Pt", "1c", 0.5, 0.5, 0], ["Pt", "2e", 0, 0.5, 0.5], ["Pt", "2h", 0.5, 0.5, 0.3373], ["Pt", "4i", 0, 0.5, 0.1788], ["Bi", "1a", 0, 0, 0]], "relaxed_in": "r²SCAN", "starting_structure": "a calculated one from the Alexandria database"}, "values": {"unscreened_plasma_energy_of_free_electrons_eV": 2.23, "least_unscreened_plasma_energy_over_polarisations_eV": 1.52, "polarisation_of_plasmon_and_onset": "across c", "lowest_plasmon_eV": 12.62, "interband_onset_eV": null, "reflectance_percent": {"450 nm": 59, "550 nm": 55, "633 nm": 60, "650 nm": 60}, "permittivity_at_633_nm": {"ε1": 12, "ε2": 38}, "dip_in_reflectance": {"wavelength_nm": 530, "reflectance_percent": 55}, "interband_ε2": {"0.5 eV": 18, "0.75 eV": 20, "1 eV": 34, "1.25 eV": 32, "1.5 eV": 34, "2 eV": 38, "3 eV": 29, "5 eV": 9.9}, "colour_CIELAB": {"L*": 80, "a*": 4, "b*": -2, "C*": 5}, "sunlight_absorbed_by_an_opaque_piece_percent": 42, "daylight_through_a_10_nm_film_percent": 13, "width_of_hyperbolic_range_eV": 0.0, "absorption_of_a_small_sphere_in_water_um2_per_um3": {"400 to 700 nm": 7.6, "700 to 1350 nm": 2.4}, "mean_interband_ε2_from_800_to_2500_nm": 28}, "ground_state": {"method": "r²SCAN", "program": "dft", "energy_above_hull_meV_per_atom": 70, "magnetic_order": "none"}, "notes_on_the_results": {"notes": ["The free electrons' plasma energy is 2.23 eV (2.5 across c and 1.5 along c). The plasmon is given for light polarised across c, where the crystal conducts best. That polarisation's ε₁ first rises through zero at 0.41 eV, but with an ε₂ of 32 that is too damped to count as a plasmon. The lowest zero that is sharp, or has little loss, is the plasmon at 12.62 eV.", "Up to 8 eV, the mean ε₂ of the transitions between bands has local peaks of 38 at 1.9 eV and 33 at 2.6 eV. For light polarised across c, the ε₂ of the transitions between bands is already over 1 at 0.3 eV, the lowest energy that is looked at, so no onset is given. A clear window, in which it stays under 1 just above the plasmon, is looked for only where the plasmon lies under 5 eV.", "The absorption of a small sphere of it in water has no strong, clear peak between 0.5 and 5 eV, but rises to 55 μm² per μm³ by 5 eV. The sphere's plasmon needs ε₁ near −3.5 and a small ε₂.", "From 2.83 eV to 3.00 eV, ε₁ is negative for one polarisation and positive for another, and that is the widest of several such stretches. But to count as hyperbolic it has to be larger in size than ε₂ in both, and no such range is 0.05 eV wide. Within that stretch it comes nearest at 2.91 eV, where ε is −4.3 + 33i across c and 3.5 + 28i along c."]}, "run_times": {"this_property": ["r²SCAN single point with independent-particle optics (12 atoms, 288 k-points, 218 bands, k·p interpolation between the k-points): 4.6 min on 4 vCPUs (Intel Xeon)."]}}